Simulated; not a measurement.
{"formula": "CuClF", "space_group": "Pmmn", "property": "orbital make-up of the electronic states", "method": {"name": "r²SCAN+U+rVV10 (U = 3 eV on Cu), with Löwdin's projections of the states", "program": "our DFT code", "known_error": "In our tests on eleven compounds of Cr to Ni, VASP's U, which acts on other orbitals than our DFT code's, gave the d states 1 to 9 points more of the valence edge, in one made the lowest empty state another band's, and moved the d states' centre up by up to 0.4 eV and the anion's p down by up to 0.6 in the five where those were compared, while another choice of orbitals often changes a share by 10 to 60% of itself."}, "notes": ["Our DFT code projects the states on free atoms' orbitals, made orthogonal by Löwdin's method, and our own script averages over energy, so counts and shares are approximate.", "A shell's centre is the mean energy of the middle 80% of its filled states, over all its element's atoms, and its marks are the means around their 10% and 90% points. Its count includes its share of the bonds, so a formally empty shell has one too.", "What a shell has below the lowest energy that is counted, as in the 2s bands of N, O and F, is left out, so its count can be short.", "Energies are from the valence-band top, and states are counted down to −12 eV. A shell may have gaps between its marks, so its centre is a mean and needn't be a level. Weight in a distant band can pull a mark far out, and the centre too.", "The U lowers the filled states of the shell that it acts on and raises the empty ones, so these figures depend on its size.", "The shares of the highest filled and the lowest empty state are means over any states that are degenerate with them. Those within 0.3 eV can differ, since a flatter band nearby can outweigh that state.", "The rest of the states lies in shells that aren't named, such as most elements' outer s, or in no orbital, as between the atoms. Most metals' empty p shells aren't projected on, so their neighbours' counts and shares take in part of that weight.", "The remaining notes are on the crystal's structure and ground state.", "In our tests on five chlorides and bromides, the gap in r²SCAN with a U was up to 1.5 eV too narrow. We have tested no fluoride, whose gap may be several eV too narrow.", "r²SCAN+U+rVV10 can choose the wrong magnetic order, or give one to a crystal that really has none."], "caution": "The crystal's structure or ground state is in some doubt; see the notes after the results.", "structure": {"origin_choice": 2, "cell": {"a": 3.153, "b": 4.251, "c": 7.765}, "sites": [["Cu", "2a", 0.25, 0.25, 0.1363], ["Cl", "2b", 0.25, 0.75, 0.6624], ["F", "2b", 0.25, 0.75, 0.0301]], "relaxed_in": "r²SCAN+U+rVV10 (U = 3 eV on Cu)", "starting_structure": "a calculated one from the Alexandria database"}, "values": {"filled_shells": {"Cu 3d": {"electrons_per_atom": 9.2, "centre_eV": -3.07, "lower_mark_eV": -5.3, "upper_mark_eV": -1.1}, "Cl 3p": {"electrons_per_atom": 5.4, "centre_eV": -1.75, "lower_mark_eV": -4.3, "upper_mark_eV": -0.3}, "F 2p": {"electrons_per_atom": 5.7, "centre_eV": -3.91, "lower_mark_eV": -5.7, "upper_mark_eV": -1.5}}, "shares_within_0.3_eV_of_the_valence_band_top_percent": {"Cl 3p": 75, "Cu 3d": 17, "F 2p": 7, "the rest": 1}, "shares_within_0.3_eV_of_the_conduction_band_bottom_percent": {"Cu 3d": 64, "Cl 3p": 26, "F 2p": 7, "the rest": 2}, "shares_of_the_highest_filled_state_percent": {"Cl 3p": 71, "Cu 3d": 18, "F 2p": 10, "the rest": 1}, "shares_of_the_lowest_empty_state_percent": {"Cu 3d": 69, "Cl 3p": 21, "F 2p": 7, "the rest": 3}}, "ground_state": {"method": "r²SCAN+U+rVV10", "program": "our DFT code", "energy_above_hull_meV_per_atom": 59, "magnetic_order": "antiferromagnetic"}, "notes_on_the_results": {"notes": ["The remaining notes are on the crystal's structure and ground state.", "In its magnetic order, a distortion shifts atoms by up to 0.01 Å, which is averaged out in the structure that is given.", "The electrons with a U may settle in several states, and this is the lowest that a search found in this cell."]}, "run_times": {"this_property": ["Our DFT code, r²SCAN+U+rVV10 single point with density of states (24 atoms, 60 k-points, 462-point k-mesh for the density of states, spin-polarised): 3.7 min on 16 vCPUs (Intel Xeon)."]}}